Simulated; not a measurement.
{"formula": "K3PbMn2F9", "space_group": "P-3m1", "property": "magnetic ground state among collinear orders", "method": {"name": "r²SCAN+U (U = 1.7 eV on Mn)", "program": "dft", "known_error": "On oxides and halides with a U in our tests, it told rightly whether a magnet has a net moment or is an antiferromagnet in 158 of 184, missed measured ordered moments by 0.3 μB on average, and gave an order to 10 of 11 that really have none. Its competing phases and elements may have used any of our builds. Put on one zero, their energies agreed within 0.13 meV per atom in nine of ten, but about one magnetic run in fifty ended in another state."}, "notes": ["The moments are spins alone, and a site's is that within a sphere whose radius is about 0.4 of its atom's shortest bond.", "The values with spin–orbit coupling rest on a further run, with no atom moved and the spins started along c. All the others leave it out.", "In our tests on five chlorides and bromides, the gap in r²SCAN with a U was up to 1.5 eV too narrow. We have tested no fluoride, whose gap may be several eV too narrow.", "With spin–orbit coupling a gap in r²SCAN+U is usually too narrow, so it needn't be nearer the real one than the gap without."], "caution": "Some of these results are doubtful; see the notes after them.", "values": {"magnetic_order": "antiferromagnetic", "kind_of_order_is_decided_in_this_method": true, "net_moment_μB_per_formula_unit": 0.0, "site_moments_μB": {"Mn": [4.2, -4.2]}, "with_spin_orbit": {"sizes_of_spin_moments_μB": {"Mn": 4.2}}, "without_it_on_the_same_k_points": {"sizes_of_spin_moments_μB": {"Mn": 4.2}}, "list_of_orders": [{"order": "the ground state's order (spins opposed in all of the Mn–Mn pairs at 4.28 Å and all at 6.57 Å)", "energy_meV_per_magnetic_atom": -12.5}, {"order": "spins opposed in all of the Mn–Mn pairs at 4.28 Å and none at 6.57 Å", "energy_meV_per_magnetic_atom": -11.8}, {"order": "spins opposed in 2/3 of the Mn–Mn pairs at 4.28 Å and 1/3 at 6.57 Å", "energy_meV_per_magnetic_atom": -8.6}, {"order": "spins opposed in 2/3 of the Mn–Mn pairs at 4.28 Å and 2/3 at 6.57 Å", "energy_meV_per_magnetic_atom": -8.0}, {"order": "parallel spins", "energy_meV_per_magnetic_atom": 0}]}, "structure": {"cell": {"a": 6.035, "c": 8.056}, "sites": [["K", "1a", 0, 0, 0], ["K", "2d", "1/3", "2/3", 0.2694], ["Pb", "1b", 0, 0, 0.5], ["Mn", "2d", "1/3", "2/3", 0.8456], ["F", "3e", 0.5, 0, 0], ["F", "6i", 0.1689, 0.8311, 0.7026]], "relaxed_in": "r²SCAN+U (U = 1.7 eV on Mn)", "starting_structure": "a calculated one from the Alexandria database"}, "ground_state": {"method": "r²SCAN+U", "program": "dft", "energy_above_hull_meV_per_atom": 46}, "notes_on_the_results": {"notes": ["By their coarse meshes of k-points, the list's energies can be several meV off.", "Spins are opposed in all of the Mn–Mn pairs at 4.28 Å and in none at 6.04 Å. The spins form alternating (001) layers, 2.5 to 5.6 Å apart. The pairs that F bridges at over 140° are Mn–F–Mn at 4.28 Å (180°), all opposed.", "This is the lowest state found from eight collinear starts. The list's distances and energies, per Mn, are from rougher runs with fewer k-points, on the structure relaxed from parallel spins. With the full k-points, and relaxed only where that promised a gain, this state lies 12.5 meV per Mn below parallel spins. Relaxing this order promised next to no gain, so its structure is the one to which the parallel start relaxed. The list leaves out further states, from −4.7 up."]}}